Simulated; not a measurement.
{"formula": "CsCr(SO4)2", "space_group": "P-3", "property": "magnetic ground state among collinear orders", "method": {"name": "r²SCAN+U (U = 1 eV on Cr)", "program": "dft", "known_error": "On oxides and halides with a U in our tests, it told rightly whether a magnet has a net moment or is an antiferromagnet in 158 of 184, missed measured ordered moments by 0.3 μB on average, and gave an order to 10 of 11 that really have none. Its competing phases and elements may have used any of our builds. Put on one zero, their energies agreed within 0.13 meV per atom in nine of ten, but about one magnetic run in fifty ended in another state."}, "notes": ["The moments are spins alone, and a site's is that within a sphere whose radius is about 0.4 of its atom's shortest bond.", "In our tests on oxides, the gap in r²SCAN with a U missed measured ones by 0.5 eV on average, and was about as often too wide as too narrow."], "caution": "Some of these results are doubtful; see the notes after them.", "structure": {"cell": {"a": 4.839, "c": 8.882}, "sites": [["Cs", "1a", 0, 0, 0], ["Cr", "1b", 0, 0, 0.5], ["S", "2d", "1/3", "2/3", 0.313], ["O", "2d", "1/3", "2/3", 0.1494], ["O", "6g", 0.0667, 0.3579, 0.3684]], "relaxed_in": "r²SCAN+U (U = 1 eV on Cr)", "starting_structure": "a calculated one from the Open Quantum Materials Database"}, "values": {"magnetic_order": "ferromagnetic", "kind_of_order_is_decided_in_this_method": false, "net_moment_μB_per_formula_unit": 3.0, "magnetisation_T": 0.19, "site_moments_μB": {"Cr": 2.45}, "list_of_orders": [{"order": "parallel spins", "energy_meV_per_magnetic_atom": 0}, {"order": "spins opposed in none of the Cr–Cr pairs at 4.84 Å and all at 8.88 Å", "energy_meV_per_magnetic_atom": 0.0}, {"order": "spins opposed in 2/3 of the Cr–Cr pairs at 4.84 Å and none at 8.88 Å", "energy_meV_per_magnetic_atom": 1.1}, {"order": "spins opposed in 2/3 of the Cr–Cr pairs at 4.84 Å and all at 8.88 Å", "energy_meV_per_magnetic_atom": 1.1}]}, "measured": ["Measured: saturation moment per atom 0.25 μB (powder, 1.8 K, magnetisation against field)."], "ground_state": {"method": "r²SCAN+U", "program": "dft", "energy_above_hull_meV_per_atom": 0}, "notes_on_the_results": {"notes": ["By their coarse meshes of k-points, the list's energies can be several meV off.", "The magnetic order is undecided, since the lowest states are too close to rank with confidence. One of them has opposed spins and no net moment, and the values are for another.", "This is the lowest state found from six collinear starts. The list's distances and energies, per Cr, are from rougher runs with fewer k-points, on the structure relaxed from parallel spins. With the full k-points, and relaxed only where that promised a gain, the best other state lies within 0.1 meV per Cr of it. The list leaves out further states, from +1.1 up."]}}